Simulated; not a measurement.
{"formula": "Mn2Fe3Zn", "space_group": "P4/mmm", "property": "magnetic moments under pressure", "method": {"name": "r²SCAN, from cells of slightly less and more volume with the shape and atoms relaxed, at 0 K", "program": "dft", "known_error": "In our tests of r²SCAN on three strongly magnetic metals, the net moment's fall with pressure was within 12% of the measured one in two of them, but three times too small in YFe₂, and in 29 crystals whose d ln m/d ln V was 1 or more, another meta-GGA found no magnetic order in half, and typically differed by a factor of two in the rest."}, "notes": ["r²SCAN can give V, Cr or Mn moments that are too large, or that the real metal lacks, and may then make it far too soft. In one test, on ten metals in which a third or more of the atoms were of those elements and had at least 1 μB, three bulk moduli were 24 to 43% below the measured ones, and the rest within 18%.", "The remaining notes are on the crystal's structure and ground state.", "r²SCAN puts the magnetic metals Cr, Fe and Co too low in energy beside many of their compounds, so one that has been made can seem unstable, most of all where that element is among its competing phases.", "r²SCAN can give a metal moments that are too large, or that the real one lacks, and can choose the wrong order.", "r²SCAN's large moments on Mn made several metals' volumes over 5% too large in our tests."], "caution": "The crystal's structure or ground state is in some doubt; see the notes after the results.", "structure": {"cell": {"a": 2.583, "c": 11.561}, "sites": [["Mn", "2g", 0, 0, 0.1667], ["Fe", "1c", 0.5, 0.5, 0], ["Fe", "2h", 0.5, 0.5, 0.3338], ["Zn", "1b", 0, 0, 0.5]], "relaxed_in": "r²SCAN", "starting_structure": "a calculated one from the Alexandria database"}, "values": {"log_moment_slope_with_log_volume": 0.66, "hydrostatic_bulk_modulus_GPa": 119}, "ground_state": {"method": "r²SCAN", "program": "dft", "energy_above_hull_meV_per_atom": 132, "magnetic_order": "ferrimagnetic"}, "notes_on_the_results": {"notes": ["With 2% less and more volume (steps of 0.02 in ln V), and the shape and atoms relaxed, in the same magnetic order, the pressure changes by +2.49 and −2.27 GPa, which is a bulk modulus of 119 GPa. Each 1% of volume changes a by 0.30% and c by 0.41%.", "The integral of the spin density's size, which is 2.73 μB per atom, changes by −1.35% when squeezed and by +1.31% when stretched, so d ln m/d ln V is 0.66. The net moment changes by +0.002 and 0.000 μB per formula unit.", "The remaining notes are on the crystal's structure and ground state.", "In its magnetic order, a distortion shifts atoms by up to 0.02 Å, which is averaged out in the structure that is given."]}, "run_times": {"this_property": ["r²SCAN relaxation in a fixed cell, 7 runs (6 atoms, 1,176 k-points, spin-polarised): from 9 s (1 step) to 44 s (4 steps) on 16 vCPUs, summing to 2.7 min."]}}